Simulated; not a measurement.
{"formula": "TcCl2F2", "space_group": "Immm", "property": "altermagnetism and spin splitting", "method": {"name": "r²SCAN+rVV10", "program": "dft", "known_error": "Its classing of a given order agreed with a second analysis for all 137 antiferromagnets in our tests, so it is as sure as the calculated order and structure."}, "notes": ["The remaining notes are on the crystal's structure and ground state.", "Without a U, the gap in r²SCAN+rVV10 of a compound with moments on an open d shell can be several times too narrow.", "r²SCAN+rVV10 can choose the wrong magnetic order, or give one to a crystal that really has none."], "values": {"is_altermagnet": false, "largest_spin_moment_within_a_sphere_μB": 1.31}, "structure": {"cell": {"a": 6.461, "b": 7.347, "c": 7.294}, "sites": [["Tc", "4e", 0.2199, 0, 0], ["Cl", "4g", 0, 0.2526, 0], ["Cl", "4h", 0, 0.2852, 0.5], ["F", "8m", 0.2252, 0, 0.2601]], "relaxed_in": "r²SCAN+rVV10", "starting_structure": "a calculated one from the Alexandria database"}, "ground_state": {"method": "r²SCAN+rVV10", "program": "dft", "energy_above_hull_meV_per_atom": 63, "magnetic_order": "antiferromagnetic"}, "notes_on_the_results": {"notes": ["In the calculated order, spins are opposed in all of the Tc–Tc pairs at 2.84 Å and in all at 3.62 Å. The real crystal's pattern can be another.", "It isn't an altermagnet, since a translation takes one spin's atoms to the other's, which makes the two spins' bands the same at every k-point. None of the orders that were searched is one."]}}